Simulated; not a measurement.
{"formula": "Zr6Co16Ge7", "space_group": "Fm-3m", "property": "Bader charges", "method": {"name": "r²SCAN, with Bader's analysis of the density", "program": "our DFT code", "known_error": "In our tests on over 100 crystals, our DFT code's and VASP's mean charges of an element differed by 0.01 e in the median, and by about 0.3 e at most, in perchlorates, where our DFT code's match a calculation with all the electrons."}, "notes": ["Sites are numbered by element in the order of the structure's list, and are given only where an element's atoms differ by 0.05 e or more.", "A Bader charge is not an oxidation state: in a salt it's usually smaller, and in an alloy it also counts how the atoms share the space.", "Our own script averages the atoms' charges, and gives any maximum of the density on a bond between two like atoms of a non-metal or metalloid to those atoms.", "Electrons between the atoms, as in an electride, count as an atom's unless the density has a maximum there.", "The remaining notes are on the crystal's structure and ground state.", "r²SCAN puts the magnetic metals Cr, Fe and Co too low in energy beside many of their compounds, so one that has been made can seem unstable, most of all where that element is among its competing phases.", "r²SCAN can give a metal moments that are too large, or that the real one lacks, and can choose the wrong order."], "values": {"mean_charges_e": {"Zr": 1.44, "Co": -0.36, "Ge": -0.41}, "charges_of_unlike_sites_e": {"Co1": -0.29, "Co2": -0.44, "Ge1": -0.24, "Ge2": -0.44}, "mean_basin_volumes_Å3": {"Zr": 14.9, "Co": 12.3, "Ge": 14.4}}, "structure": {"cell": {"a": 11.574}, "sites": [["Zr", "24e", 0.2907, 0, 0], ["Co", "32f", 0.1206, 0.1206, 0.1206], ["Co", "32f", 0.3258, 0.3258, 0.3258], ["Ge", "4a", 0, 0, 0], ["Ge", "24d", 0, 0.25, 0.25]], "relaxed_in": "r²SCAN", "starting_structure": "a calculated one from the Materials Project"}, "ground_state": {"method": "r²SCAN", "program": "our DFT code", "energy_above_hull_meV_per_atom": 37, "magnetic_order": "antiferromagnetic"}, "run_times": {"this_property": ["Our DFT code, r²SCAN single point with Bader charges (29 atoms, 6×6×6 k-mesh, spin-polarised): 2.4 min on 16 vCPUs (AMD EPYC)."]}}